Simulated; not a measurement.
{"material": "Al₀.₅₆₂₅Ga₀.₄₃₇₅N/Al₀.₀₆₂₅Ga₀.₉₃₇₅N on AlN(0001)", "family": "junctions of wurtzite nitrides and oxides", "design": {"substrate": "AlN", "face": "0001", "first": "Al0.5625Ga0.4375N", "second": "Al0.0625Ga0.9375N"}, "junction": "Al₀.₅₆₂₅Ga₀.₄₃₇₅N/Al₀.₀₆₂₅Ga₀.₉₃₇₅N on AlN(0001)", "substrate": "AlN", "face": "0001", "method": "VASP. Each layer is strained to the substrate's lattice and relaxed in r²SCAN+rVV10. Its band edges are HSE06's, plus the shift that spin–orbit coupling gives the valence edge in r²SCAN. A superlattice of the two, relaxed in r²SCAN, lines them up. An alloy's conduction edge is the centre of its lowest unfolded valley.", "check_against_measurements": {"summary": "Against ten measured wurtzite junctions, all with GaN or ZnO as one side, changes in the barrier for holes were worse than predicting none. That comes from ScAlN on GaN, which missed a second-hand value (Jin et al., 2020, as quoted by Lonergan et al., 2026) by 0.79 eV. Our DFT code gives the same barrier within 0.01, and the cause is unchecked. Scandium was left out of these rules after that was seen. The other nine missed by 0.07 on average, where their measured barriers average only 0.11 and none is over 0.25, so they miss the bar too. Of four barriers for electrons, two came out at about half the measured value, and one at over twice it. Larger barriers are unchecked, and the gaps weren't scored.", "properties": {"barrier for electrons": {"bar": "missed, with only four measured junctions against the six needed, which were 0.18 eV off on barriers that average 0.33", "least_change_taken_as_resolved": "0.35 eV"}, "barrier for holes": {"bar": "missed, with an error in a change of 0.25 eV, or 0.09 without one junction with scandium, where predicting no change has 0.17 and the bar is half of that", "least_change_taken_as_resolved": "0.35 eV"}}, "failed": {"barrier for holes, counting one junction with scandium, which was then left out of the family": "an error in a change of 0.25 eV, against a bar of 0.09 and 0.17 for predicting no change"}}, "limits": "The atoms are at rest and the interfaces abrupt. Each layer is taken as coherent and uniform, whether or not it could be grown so. This method's gaps are mostly too small, by up to about 0.3 eV in cubic III–V compounds, 0.5 in cubic II–VI ones and 0.9 in ZnO, so it can close a narrow gap that is really open. On this polar face the layers' polarisation gives them fields. The barriers are the steps at the interfaces, without those. An alloy's small cell can split its top valence bands without any strain, which lifts its valence edge. The small cell also mixes the valleys, so the conduction edge can lie 0.3 eV above the cell's lowest level, and is then uncertain by about 0.1. The line-up is the mean over two cuts of the alloy's cell, of which the first is shown.", "definition": "A barrier is the step in energy that a carrier meets in passing from the first layer into the second, as the mean of the superlattice's two interfaces. For electrons it is the second layer's conduction edge less the first's, and for holes the first layer's valence edge less the second's.", "barriers_eV": {"HSE06": {"electrons": -0.621, "holes": -0.462}, "HSE06 with spin–orbit coupling": {"electrons": -0.621, "holes": -0.465}}, "alignment_as_calculated": "of type I, with both carriers in the second layer", "fields_along_0001_in_the_superlattices_layers_MV_per_cm": [2.2, -2.3], "first_layer": {"material": "Al0.5625Ga0.4375N", "cell": "one special quasirandom structure of 32 atoms", "unstrained_a_by_Vegards_law_A": 3.137, "mean_strain_in_plane_percent": -1.12, "strain_along_growth_axis_percent": 0.74, "mean_tensile_stress_in_plane_GPa": -5.2, "mean_bond_lengths_A": {"Al–N": 1.882, "Ga–N": 1.933}, "band_gap_eV": {"HSE06": 4.539, "HSE06 with spin–orbit coupling": 4.539}, "HSE06_valleys_above_conduction_edge_eV": {"Γ": [0.0], "U": [1.28, 1.28, 1.27], "K": [1.61], "M": [2.23, 2.23, 2.22]}, "r2SCAN_splitting_of_top_two_valence_bands_by_strain_and_the_cells_low_symmetry_eV": 0.022, "structure_before_relaxing": {"cell_A": [[6.204, 0.0, 0.0], [-3.102, 5.373, 0.0], [0.0, 0.0, 10.192]], "symbols": ["Al", "N", "Al", "N", "Ga", "N", "Al", "N", "Ga", "N", "Al", "N", "Al", "N", "Ga", "N", "Al", "N", "Ga", "N", "Al", "N", "Ga", "N", "Ga", "N", "Al", "N", "Al", "N", "Ga", "N"], "positions_A": [[-0.0, 1.791, 1.274], [-0.0, 1.791, 3.185], [1.551, 0.895, 3.822], [1.551, 0.895, 0.637], [-0.0, 1.791, 6.37], [-0.0, 1.791, 8.281], [1.551, 0.895, 8.918], [1.551, 0.895, 5.733], [-1.551, 4.477, 1.274], [-1.551, 4.477, 3.185], [-0.0, 3.582, 3.822], [-0.0, 3.582, 0.637], [-1.551, 4.477, 6.37], [-1.551, 4.477, 8.281], [-0.0, 3.582, 8.918], [-0.0, 3.582, 5.733], [3.102, 1.791, 1.274], [3.102, 1.791, 3.185], [4.653, 0.895, 3.822], [4.653, 0.895, 0.637], [3.102, 1.791, 6.37], [3.102, 1.791, 8.281], [4.653, 0.895, 8.918], [4.653, 0.895, 5.733], [1.551, 4.477, 1.274], [1.551, 4.477, 3.185], [3.102, 3.582, 3.822], [3.102, 3.582, 0.637], [1.551, 4.477, 6.37], [1.551, 4.477, 8.281], [3.102, 3.582, 8.918], [3.102, 3.582, 5.733]]}, "structure_after_relaxing": {"cell_A": [[6.204, 0.0, 0.0], [-3.102, 5.373, 0.0], [0.0, 0.0, 10.199]], "symbols": ["Al", "N", "Al", "N", "Ga", "N", "Al", "N", "Ga", "N", "Al", "N", "Al", "N", "Ga", "N", "Al", "N", "Ga", "N", "Al", "N", "Ga", "N", "Ga", "N", "Al", "N", "Al", "N", "Ga", "N"], "positions_A": [[0.009, 1.787, 1.278], [0.037, 1.81, 3.177], [1.554, 0.9, 3.82], [1.554, 0.93, 0.623], [0.01, 1.79, 6.368], [0.034, 1.77, 8.307], [1.557, 0.893, 8.92], [1.587, 0.879, 5.705], [-1.553, 4.483, 1.301], [-1.553, 4.477, 3.256], [-0.002, 3.576, 3.831], [-0.002, 3.547, 0.659], [-1.551, 4.482, 6.342], [-1.552, 4.522, 8.24], [-0.004, 3.59, 8.915], [-0.002, 3.615, 5.72], [3.093, 1.789, 1.28], [3.064, 1.814, 3.172], [4.651, 0.905, 3.825], [4.651, 0.932, 0.688], [3.094, 1.792, 6.359], [3.064, 1.77, 8.247], [4.644, 0.895, 8.926], [4.62, 0.882, 5.769], [1.553, 4.473, 1.301], [1.554, 4.436, 3.245], [3.105, 3.573, 3.841], [3.105, 3.544, 0.649], [1.552, 4.471, 6.342], [1.55, 4.479, 8.228], [3.104, 3.581, 8.904], [3.105, 3.577, 5.741]]}}, "second_layer": {"material": "Al0.0625Ga0.9375N", "cell": "one special quasirandom structure of 32 atoms", "unstrained_a_by_Vegards_law_A": 3.177, "mean_strain_in_plane_percent": -2.36, "strain_along_growth_axis_percent": 1.19, "mean_tensile_stress_in_plane_GPa": -11.5, "mean_bond_lengths_A": {"Al–N": 1.872, "Ga–N": 1.924}, "band_gap_eV": {"HSE06": 3.456, "HSE06 with spin–orbit coupling": 3.453}, "HSE06_valleys_above_conduction_edge_eV": {"Γ": [0.0], "U": [1.89, 1.89, 1.89], "K": [2.5], "M": [3.21, 3.21, 3.21]}, "r2SCAN_splitting_of_top_two_valence_bands_by_strain_and_the_cells_low_symmetry_eV": 0.005, "structure_before_relaxing": {"cell_A": [[6.204, 0.0, 0.0], [-3.102, 5.373, 0.0], [0.0, 0.0, 10.485]], "symbols": ["Al", "N", "Ga", "N", "Ga", "N", "Ga", "N", "Ga", "N", "Ga", "N", "Ga", "N", "Ga", "N", "Ga", "N", "Ga", "N", "Ga", "N", "Ga", "N", "Ga", "N", "Ga", "N", "Ga", "N", "Ga", "N"], "positions_A": [[-0.0, 1.791, 1.311], [-0.0, 1.791, 3.277], [1.551, 0.895, 3.932], [1.551, 0.895, 0.655], [-0.0, 1.791, 6.553], [-0.0, 1.791, 8.519], [1.551, 0.895, 9.175], [1.551, 0.895, 5.898], [-1.551, 4.477, 1.311], [-1.551, 4.477, 3.277], [-0.0, 3.582, 3.932], [-0.0, 3.582, 0.655], [-1.551, 4.477, 6.553], [-1.551, 4.477, 8.519], [-0.0, 3.582, 9.175], [-0.0, 3.582, 5.898], [3.102, 1.791, 1.311], [3.102, 1.791, 3.277], [4.653, 0.895, 3.932], [4.653, 0.895, 0.655], [3.102, 1.791, 6.553], [3.102, 1.791, 8.519], [4.653, 0.895, 9.175], [4.653, 0.895, 5.898], [1.551, 4.477, 1.311], [1.551, 4.477, 3.277], [3.102, 3.582, 3.932], [3.102, 3.582, 0.655], [1.551, 4.477, 6.553], [1.551, 4.477, 8.519], [3.102, 3.582, 9.175], [3.102, 3.582, 5.898]]}, "structure_after_relaxing": {"cell_A": [[6.204, 0.0, 0.0], [-3.102, 5.373, 0.0], [0.0, 0.0, 10.459]], "symbols": ["Al", "N", "Ga", "N", "Ga", "N", "Ga", "N", "Ga", "N", "Ga", "N", "Ga", "N", "Ga", "N", "Ga", "N", "Ga", "N", "Ga", "N", "Ga", "N", "Ga", "N", "Ga", "N", "Ga", "N", "Ga", "N"], "positions_A": [[0.0, 1.791, 1.31], [-0.0, 1.791, 3.197], [1.544, 0.9, 3.923], [1.517, 0.915, 0.663], [0.0, 1.791, 6.551], [-0.0, 1.791, 8.487], [1.549, 0.897, 9.176], [1.549, 0.897, 5.865], [-1.55, 4.478, 1.319], [-1.552, 4.477, 3.258], [-0.0, 3.573, 3.923], [0.0, 3.543, 0.663], [-1.549, 4.479, 6.548], [-1.548, 4.479, 8.492], [-0.0, 3.579, 9.176], [0.0, 3.579, 5.865], [3.102, 1.79, 1.319], [3.102, 1.792, 3.258], [4.66, 0.9, 3.923], [4.687, 0.915, 0.663], [3.102, 1.788, 6.548], [3.102, 1.787, 8.492], [4.655, 0.897, 9.176], [4.655, 0.897, 5.865], [1.55, 4.478, 1.319], [1.552, 4.477, 3.258], [3.102, 3.582, 3.937], [3.102, 3.582, 0.639], [1.549, 4.479, 6.548], [1.548, 4.479, 8.492], [3.102, 3.582, 9.162], [3.102, 3.582, 5.877]]}}, "superlattice_before_relaxing": {"cell_A": [[6.204, 0.0, 0.0], [-3.102, 5.373, 0.0], [0.0, 0.0, 30.987]], "symbols": ["Al", "N", "Al", "N", "Ga", "N", "Al", "N", "Ga", "N", "Al", "N", "Al", "N", "Ga", "N", "Al", "N", "Ga", "N", "Al", "N", "Ga", "N", "Ga", "N", "Al", "N", "Al", "N", "Ga", "N", "Al", "N", "Al", "N", "Ga", "N", "Al", "N", "Al", "N", "Ga", "N", "Ga", "N", "Al", "N", "Al", "N", "Ga", "N", "Ga", "N", "Ga", "N", "Ga", "N", "Ga", "N", "Ga", "N", "Ga", "N", "Ga", "N", "Ga", "N", "Ga", "N", "Ga", "N", "Ga", "N", "Ga", "N", "Ga", "N", "Ga", "N", "Al", "N", "Ga", "N", "Ga", "N", "Ga", "N", "Ga", "N", "Ga", "N", "Ga", "N", "Ga", "N"], "positions_A": [[0.009, 1.787, 1.278], [0.037, 1.81, 3.177], [1.554, 0.9, 3.82], [1.554, 0.93, 0.623], [0.01, 1.79, 6.368], [0.034, 1.77, 8.307], [1.557, 0.893, 8.92], [1.587, 0.879, 5.705], [-1.553, 4.483, 1.301], [-1.553, 4.477, 3.256], [-0.002, 3.576, 3.831], [-0.002, 3.547, 0.659], [-1.551, 4.482, 6.342], [-1.552, 4.522, 8.24], [-0.004, 3.59, 8.915], [-0.002, 3.615, 5.72], [3.093, 1.789, 1.28], [3.064, 1.814, 3.172], [4.651, 0.905, 3.825], [4.651, 0.932, 0.688], [3.094, 1.792, 6.359], [3.064, 1.77, 8.247], [4.644, 0.895, 8.926], [4.62, 0.882, 5.769], [1.553, 4.473, 1.301], [1.554, 4.436, 3.245], [3.105, 3.573, 3.841], [3.105, 3.544, 0.649], [1.552, 4.471, 6.342], [1.55, 4.479, 8.228], [3.104, 3.581, 8.904], [3.105, 3.577, 5.741], [0.009, 1.787, 11.476], [0.037, 1.81, 13.376], [1.554, 0.9, 14.019], [1.554, 0.93, 10.822], [-1.553, 4.483, 11.499], [-1.553, 4.477, 13.455], [-0.002, 3.576, 14.03], [-0.002, 3.547, 10.858], [3.093, 1.789, 11.479], [3.064, 1.814, 13.371], [4.651, 0.905, 14.024], [4.651, 0.932, 10.887], [1.553, 4.473, 11.5], [1.554, 4.436, 13.443], [3.105, 3.573, 14.04], [3.105, 3.544, 10.848], [-0.0, 1.791, 16.608], [-0.0, 1.791, 18.495], [1.544, 0.9, 19.221], [1.517, 0.915, 15.961], [0.0, 1.791, 21.849], [-0.0, 1.791, 23.785], [1.549, 0.897, 24.474], [1.549, 0.897, 21.163], [-1.55, 4.478, 16.617], [-1.552, 4.477, 18.556], [-0.0, 3.573, 19.221], [-0.0, 3.543, 15.961], [-1.549, 4.479, 21.846], [-1.548, 4.479, 23.79], [0.0, 3.579, 24.474], [0.0, 3.579, 21.163], [3.102, 1.79, 16.617], [3.102, 1.792, 18.556], [4.66, 0.9, 19.221], [4.687, 0.915, 15.961], [3.102, 1.788, 21.846], [3.102, 1.787, 23.79], [4.655, 0.897, 24.474], [4.655, 0.897, 21.163], [1.55, 4.478, 16.617], [1.552, 4.477, 18.556], [3.102, 3.582, 19.235], [3.102, 3.582, 15.937], [1.549, 4.479, 21.846], [1.548, 4.479, 23.79], [3.102, 3.582, 24.46], [3.102, 3.582, 21.175], [-0.0, 1.791, 27.067], [-0.0, 1.791, 28.954], [1.544, 0.9, 29.68], [1.517, 0.915, 26.42], [-1.55, 4.478, 27.076], [-1.552, 4.477, 29.015], [-0.0, 3.573, 29.68], [-0.0, 3.543, 26.42], [3.102, 1.79, 27.076], [3.102, 1.792, 29.015], [4.66, 0.9, 29.68], [4.687, 0.915, 26.42], [1.55, 4.478, 27.076], [1.552, 4.477, 29.015], [3.102, 3.582, 29.695], [3.102, 3.582, 26.396]]}, "superlattice_after_relaxing": {"cell_A": [[6.204, 0.0, 0.0], [-3.102, 5.373, 0.0], [0.0, 0.0, 30.987]], "symbols": ["Al", "N", "Al", "N", "Ga", "N", "Al", "N", "Ga", "N", "Al", "N", "Al", "N", "Ga", "N", "Al", "N", "Ga", "N", "Al", "N", "Ga", "N", "Ga", "N", "Al", "N", "Al", "N", "Ga", "N", "Al", "N", "Al", "N", "Ga", "N", "Al", "N", "Al", "N", "Ga", "N", "Ga", "N", "Al", "N", "Al", "N", "Ga", "N", "Ga", "N", "Ga", "N", "Ga", "N", "Ga", "N", "Ga", "N", "Ga", "N", "Ga", "N", "Ga", "N", "Ga", "N", "Ga", "N", "Ga", "N", "Ga", "N", "Ga", "N", "Ga", "N", "Al", "N", "Ga", "N", "Ga", "N", "Ga", "N", "Ga", "N", "Ga", "N", "Ga", "N", "Ga", "N"], "positions_A": [[0.003, 1.79, 1.292], [0.035, 1.812, 3.184], [1.554, 0.9, 3.821], [1.548, 0.934, 0.661], [0.01, 1.791, 6.375], [0.034, 1.771, 8.311], [1.558, 0.894, 8.927], [1.587, 0.88, 5.705], [-1.551, 4.476, 1.297], [-1.552, 4.475, 3.252], [-0.002, 3.578, 3.837], [-0.002, 3.538, 0.64], [-1.552, 4.483, 6.348], [-1.553, 4.523, 8.243], [-0.005, 3.591, 8.922], [-0.001, 3.617, 5.723], [3.099, 1.79, 1.283], [3.067, 1.814, 3.172], [4.65, 0.903, 3.833], [4.656, 0.936, 0.671], [3.093, 1.793, 6.363], [3.063, 1.771, 8.249], [4.643, 0.897, 8.933], [4.619, 0.882, 5.773], [1.552, 4.473, 1.29], [1.552, 4.437, 3.236], [3.104, 3.574, 3.842], [3.104, 3.542, 0.642], [1.552, 4.472, 6.351], [1.551, 4.479, 8.233], [3.104, 3.582, 8.915], [3.104, 3.578, 5.74], [0.009, 1.787, 11.481], [0.039, 1.81, 13.372], [1.548, 0.903, 14.037], [1.555, 0.931, 10.825], [-1.551, 4.486, 11.51], [-1.55, 4.48, 13.466], [-0.001, 3.57, 14.043], [-0.003, 3.548, 10.861], [3.093, 1.787, 11.493], [3.064, 1.808, 13.385], [4.657, 0.906, 14.04], [4.65, 0.934, 10.89], [1.55, 4.476, 11.509], [1.549, 4.439, 13.451], [3.103, 3.574, 14.036], [3.105, 3.544, 10.859], [0.006, 1.793, 16.602], [0.004, 1.791, 18.492], [1.544, 0.897, 19.213], [1.516, 0.917, 15.927], [-0.0, 1.79, 21.838], [0.0, 1.791, 23.782], [1.549, 0.897, 24.468], [1.549, 0.895, 21.16], [-1.551, 4.477, 16.596], [-1.551, 4.477, 18.543], [-0.0, 3.573, 19.21], [-0.002, 3.537, 15.932], [-1.548, 4.478, 21.839], [-1.548, 4.478, 23.79], [0.001, 3.579, 24.47], [-0.0, 3.579, 21.158], [3.094, 1.791, 16.611], [3.1, 1.791, 18.553], [4.661, 0.898, 19.205], [4.686, 0.917, 15.984], [3.103, 1.788, 21.837], [3.103, 1.788, 23.788], [4.656, 0.896, 24.468], [4.656, 0.896, 21.155], [1.549, 4.469, 16.603], [1.552, 4.474, 18.548], [3.103, 3.582, 19.225], [3.102, 3.577, 15.913], [1.549, 4.478, 21.836], [1.548, 4.479, 23.788], [3.102, 3.582, 24.458], [3.103, 3.582, 21.17], [0.0, 1.79, 27.066], [-0.0, 1.789, 28.957], [1.544, 0.903, 29.69], [1.517, 0.916, 26.421], [-1.549, 4.48, 27.076], [-1.55, 4.481, 29.023], [-0.0, 3.571, 29.681], [0.001, 3.543, 26.425], [3.103, 1.788, 27.073], [3.103, 1.788, 29.017], [4.661, 0.904, 29.693], [4.688, 0.915, 26.421], [1.55, 4.48, 27.078], [1.551, 4.482, 29.027], [3.104, 3.58, 29.688], [3.102, 3.583, 26.403]]}, "run_times": ["r²SCAN+rVV10 relaxation of a strained layer in VASP, 2 runs (32 atoms): 714 to 1,339 s each on 16 vCPUs (AMD EPYC, Intel Xeon).", "r²SCAN and HSE06 levels of a strained layer in VASP, 2 runs (32 atoms): 1,577 to 2,061 s each on 16 vCPUs (AMD EPYC, Intel Xeon).", "r²SCAN levels of a strained layer, without and with spin–orbit coupling, in VASP, 2 runs (32 atoms): 665 to 803 s each on 16 vCPUs (Intel Xeon).", "r²SCAN relaxation of the superlattice in VASP, 2 runs (96 atoms): 1,671 to 2,028 s each on 60 vCPUs (AMD EPYC, Intel Xeon)."]}